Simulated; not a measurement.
{"formula": "TlGaBr4", "space_group": "P2_1/c", "property": "effective masses", "method": {"name": "r²SCAN+rVV10 without spin–orbit coupling or phonons, as the bare bands' conductivity masses, averaged over each edge's carriers at 300 K", "program": "The DFT code and BoltzTraP2 26.3.1"}, "notes": ["A carrier's mass is the harmonic mean over directions.", "The distance to the next band is the least at one k-point, among the states within 0.1 eV of the edge.", "Spin–orbit coupling on its heavy atoms can change the masses markedly.", "Coordinates of k are in the reciprocal axes of the conventional cell.", "The remaining notes are on the crystal's structure and ground state.", "Without spin–orbit coupling, the gap in r²SCAN+rVV10 of a halide of Tl or Pb is typically about 10% too narrow.", "With spin–orbit coupling a gap in r²SCAN+rVV10 is usually too narrow, so it needn't be nearer the real one than the gap without."], "caution": "Some of these results are doubtful; see the notes after them.", "structure": {"cell": {"a": 12.265, "b": 10.747, "c": 12.535, "beta": 108.68}, "sites": [["Tl", "4e", 0.2012, 0.1386, 0.1239], ["Tl", "4e", 0.2924, 0.6492, 0.9808], ["Ga", "4e", 0.0179, 0.1423, 0.79], ["Ga", "4e", 0.4998, 0.578, 0.773], ["Br", "4e", -0.0003, 0.6232, 0.9003], ["Br", "4e", 0.0827, 0.5431, 0.3877], ["Br", "4e", 0.1516, 0.2023, 0.3758], ["Br", "4e", 0.1644, 0.685, 0.6957], ["Br", "4e", 0.3043, 0.0483, 0.6976], ["Br", "4e", 0.3964, 0.5747, 0.5806], ["Br", "4e", 0.4251, 0.0803, 0.3613], ["Br", "4e", 0.4792, 0.737, 0.3609]], "relaxed_in": "r²SCAN+rVV10", "starting_structure": "a calculated one from the Materials Project"}, "values": {"electron_mass_mₑ": 1.5, "electron_masses_by_direction_mₑ": {"at 16° from [101]": 1.3, "at 15° from [10−1]": 1.3, "along b": 2.2}, "electron_density_of_states_mass_mₑ": 2.1, "effective_density_of_conduction_states_at_300_K_per_cm3": 7.7e+19, "conduction_bottom_at": "near k = (0, 0.17, 0)", "distance_to_the_next_conduction_band_eV": 0.03, "hole_mass_mₑ": 3.9, "hole_masses_by_direction_mₑ": {"at 3° from the normal to the bc plane": 3.1, "at 3° from c": 4.4, "along b": 4.5}, "hole_density_of_states_mass_mₑ": 3.7, "effective_density_of_valence_states_at_300_K_per_cm3": 1.8e+20, "valence_top_at": "zone-boundary point k = (0.5, 0, 0)", "distance_to_the_next_valence_band_eV": 0.0}, "ground_state": {"method": "r²SCAN+rVV10", "program": "dft", "energy_above_hull_meV_per_atom": 0, "magnetic_order": "none"}, "notes_on_the_results": {"notes": ["The remaining notes are on the crystal's structure and ground state.", "The ground state's band edges weren't searched for again with spin–orbit coupling, so its gap with that may be too wide."], "on_the_method": {"known_error": "We have no test on bands as narrow as its holes', whose masses depend strongly on the functional, and whose real carriers often hop as small polarons."}}, "run_times": {"this_property": ["r²SCAN+rVV10 single point with band energies, 7 runs (48 atoms, 8 k-points): from 13 s (bands at 1 k-point) to 6.1 min (bands at 320 k-points) on 16 vCPUs (AMD EPYC), summing to 19 min.", "BoltzTraP2, band interpolation and Boltzmann transport (48 atoms, 23 bands, 470 irreducible k-points): 8 s on 4 vCPUs (Intel Xeon).", "Together these used 5.2 vCPU-hours."]}}